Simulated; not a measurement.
{"formula": "C20H20N4O6S2", "space_group": "P-1", "property": "refractive index and optical absorption", "method": {"name": "r²SCAN+rVV10 by independent particles, moved to HSE06's gap, without excitons, local fields, phonons or spin–orbit coupling", "program": "dft", "known_error": "In our tests on three crystals of molecules or rare-gas atoms the refractive index was 6 to 9% too high, partly because their relaxed cells are denser than the measured ones."}, "notes": ["Local fields, which are strong in a molecule or a molecular ion, would lower the index most along its bonds, and can halve the birefringence, though they hardly changed a carbonate's.", "The onsets rest on HSE06's gap, which is too narrow in such crystals, and leave out excitons, which lower a real edge and so take back much of that error, or reverse it. In our two tests, that gap lay 0.3 and 0.4 eV above the measured edge of absorption.", "The remaining notes are on the crystal's structure and ground state.", "In a crystal of molecules, the gap in r²SCAN+rVV10 was typically 35 to 45% narrower than by G₀W₀ in our tests."], "values": {"refractive_index_at_long_wavelengths": 1.83, "electronic_permittivity": 3.35, "refractive_index_at_589_nm": 1.89, "refractive_index_at_589_nm_by_polarisation": {"at 40° from a": 1.58, "at 32° from c": 1.95, "at 10° from b": 2.1}, "birefringence_at_long_wavelengths": 0.449, "birefringence_at_589_nm": 0.52, "abbe_number": 17, "onset_of_direct_absorption_at_1_per_μm_eV": 3.88, "onset_above_band_gap_eV": 0.04, "onset_of_direct_absorption_at_10_per_μm_eV": 3.89, "direct_absorption_at_589_nm_per_μm": 0, "efficiency_of_an_ideal_solar_cell_0.5_μm_thick_by_direct_absorption_percent": 0.1}, "structure": {"cell": {"a": 6.905, "b": 8.064, "c": 9.382, "alpha": 111.83, "beta": 93, "gamma": 97.71}, "sites": [["C", "2i", 0.036, 0.2293, 0.0672], ["C", "2i", 0.0634, 0.496, 0.9412], ["C", "2i", 0.0748, 0.6352, 0.882], ["C", "2i", 0.1607, 0.223, 0.9524], ["C", "2i", 0.1727, 0.3525, 0.89], ["C", "2i", 0.235, 0.0429, 0.4611], ["C", "2i", 0.2885, 0.0893, 0.3413], ["C", "2i", 0.3176, 0.7477, 0.3429], ["C", "2i", 0.3595, 0.9595, 0.2171], ["C", "2i", 0.3745, 0.7917, 0.2171], ["H", "2i", 0.0247, 0.1269, 0.1162], ["H", "2i", 0.1809, 0.1344, 0.5619], ["H", "2i", 0.2196, 0.848, 0.5564], ["H", "2i", 0.2455, 0.1139, 0.9121], ["H", "2i", 0.2675, 0.347, 0.8008], ["H", "2i", 0.2772, 0.2228, 0.3445], ["H", "2i", 0.2779, 0.5594, 0.4423], ["H", "2i", 0.3981, 0.498, 0.2753], ["H", "2i", 0.4036, 0.9933, 0.1207], ["H", "2i", 0.4255, 0.6903, 0.1206], ["O", "2i", 0.1986, 0.4808, 0.6102], ["O", "2i", 0.2199, 0.8094, 0.7204], ["O", "2i", 0.4392, 0.6654, 0.8315], ["N", "2i", 0.2493, 0.8765, 0.4599], ["N", "2i", 0.3279, 0.589, 0.3529], ["S", "2i", 0.2457, 0.6466, 0.7494]], "relaxed_in": "r²SCAN+rVV10", "starting_structure": "a measured one from the Crystallography Open Database"}, "ground_state": {"method": "r²SCAN+rVV10", "program": "dft", "energy_above_hull_meV_per_atom": 185, "magnetic_order": "none"}, "notes_on_the_results": {"notes": ["Every transition is moved up by 0.72 eV, which makes the least direct gap 3.88 eV, as in HSE06. The band gap in HSE06 is 3.84 eV, and without phonons nothing is absorbed between the two.", "The transition across r²SCAN+rVV10's least direct gap, at Γ, is weak: its Kane energy 2|p|²/m is 0.73 eV, as a mean over polarisations. The first transition at that point whose mean Kane energy is 1 eV or more lies 0.90 eV higher. But absorption is strong just above that gap, so the transition across the least direct gap doesn't describe the edge.", "Some polarisation reaches 1 per μm at 3.88 eV, and at 4.16 eV all of them do, a spread of 0.28 eV. The first polarisation lies at 48° from c and the last at 42° from a, 87° apart.", "Up to 11 eV, the mean ε₂, smoothed by 0.1 eV, has 5 peaks, of which the lowest in energy and the most prominent are 2.7 at 4.1 eV, 4.4 at 5.1 eV, 2.0 at 6.5 eV and 2.4 at 6.9 eV.", "The remaining notes are on the crystal's structure and ground state.", "Its volume ends 8% smaller than in the measured structure from which it began. The calculation leaves out thermal and zero-point expansion."]}, "run_times": {"this_property": ["HSE06 single point with band energies (52 atoms, 12 k-points, bands at 6 k-points): 39 s on 16 vCPUs (Intel Xeon).", "r²SCAN+rVV10 single point with independent-particle optics (52 atoms, 36 k-points, 18-point k-mesh for the optics, 204 bands, k·p interpolation between the k-points): 41 s on 16 vCPUs (Intel Xeon).", "r²SCAN+rVV10 single point with independent-particle optics (52 atoms, 36 k-points, 1 k-point for the optics, 72 empty bands): 29 s on 16 vCPUs (Intel Xeon).", "Together these used 29 vCPU-minutes."]}}